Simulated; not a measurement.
{"formula": "Er2SiO4Se", "space_group": "Pbcm", "property": "dielectric response", "method": {"name": "r²SCAN perturbation theory, at 0 K", "program": "our DFT code", "known_error": "In our tests against measurements, in r²SCAN, electronic permittivities of main-group and closed-shell compounds were typically 4% too high (65 crystals), and static ones under 20 were 4% off (85, mostly measured at room temperature); in oxides with 4f in the core, three electronic ones were within 7% and four static ones under 30 were 1 to 22% off."}, "notes": ["The indices and the reflectance, at normal incidence, hold well below the gap and above the vibrations, and the polarisability is by Clausius and Mossotti's relation. A single permittivity is a mean over directions, and the single index and the reflectance follow from the mean electronic permittivity. The principal indices are listed lowest first, and the birefringence is their spread.", "Tensors have x along a and y in the plane of a and b, and a Born tensor is that of the atom at its site's listed position, with a row for each direction of the field. An element's sites are numbered in the structure's order.", "The listed frequencies are harmonic, at Γ and transverse, with each degenerate set given once. Stability away from Γ wasn't calculated.", "The remaining notes are on the crystal's structure and ground state.", "Er is calculated as trivalent, with its 4f electrons held in the core, so their moment and levels are left out. Its PAW file is pslibrary's, regenerated with an added f projector that was set by agreement with VASP.", "The gap in r²SCAN is usually too narrow, but the 4f levels that are left out, above all Pr's and Tb's, can really lie inside a wide gap, and make the real one narrower still."], "values": {"static_permittivity": 18.6, "electronic_permittivity": 4.75, "ionic_permittivity": 13.9, "refractive_index": 2.18, "principal_refractive_indices": [2.168, 2.175, 2.197], "birefringence": 0.029, "reflectance_below_the_gap": 0.138, "electronic_polarisability_Å3_per_formula_unit": 14.5, "static_permittivity_tensor": [[15.0, 0, 0], [0, 16.0, 0], [0, 0, 24.8]], "electronic_permittivity_tensor": [[4.73, 0, 0], [0, 4.83, 0], [0, 0, 4.7]], "born_charges_e": [{"site": "Er1", "mean": 4.02, "tensor": [[3.76, 0, 0], [0, 4.09, -0.01], [0, 0.23, 4.21]]}, {"site": "Er2", "mean": 3.94, "tensor": [[4.19, -0.22, 0], [-0.11, 4.09, 0], [0, 0, 3.55]]}, {"site": "Si", "mean": 3.39, "tensor": [[3.75, 0, 0], [0, 2.76, -0.05], [0, -0.2, 3.65]]}, {"site": "O1", "mean": -2.31, "tensor": [[-2.12, -0.23, -0.06], [-0.32, -2.53, 0.21], [-0.07, 0.14, -2.29]]}, {"site": "O2", "mean": -2.31, "tensor": [[-2.62, -0.33, 0.05], [-0.2, -1.92, 0.12], [-0.01, 0.06, -2.38]]}, {"site": "Se", "mean": -2.11, "tensor": [[-2.23, 0.37, 0], [0.42, -2.04, 0], [0, 0, -2.07]]}], "infrared_active_frequencies_cm-1": [49, 68, 98, 99, 103, 115, 125, 125, 138, 163, 167, 179, 225, 236, 248, 255, 279, 290, 302, 329, 373, 384, 403, 417, 443, 527, 537, 540, 552, 840, 857, 871, 934, 951, 983], "permittivity_that_each_adds": [2.12, 1.2, 0.29, 0.97, 0.08, 0.19, 0.0, 3.17, 0.34, 0.55, 0.02, 0.64, 0.09, 1.1, 0.6, 0.43, 0.07, 0.67, 0.0, 0.04, 0.01, 0.01, 0.0, 0.2, 0.18, 0.13, 0.18, 0.0, 0.03, 0.1, 0.01, 0.14, 0.08, 0.16, 0.03], "other_optical_frequencies_cm-1": [59, 66, 70, 75, 87, 95, 104, 107, 117, 120, 121, 132, 133, 135, 140, 145, 151, 159, 166, 177, 182, 236, 239, 249, 257, 262, 270, 277, 281, 282, 301, 326, 327, 336, 358, 363, 364, 389, 449, 454, 463, 470, 515, 522, 568, 571, 573, 595, 841, 850, 855, 858, 883, 938, 942, 945, 948, 951], "highest_polar_longitudinal_frequency_cm-1": 1007}, "structure": {"cell": {"a": 5.948, "b": 6.859, "c": 10.692}, "sites": [["Er", "4c", 0.1079, 0.25, 0], ["Er", "4d", 0.368, 0.5272, 0.25], ["Si", "4c", 0.6126, 0.25, 0], ["O", "8e", 0.2229, 0.5674, 0.0317], ["O", "8e", 0.4446, 0.2414, 0.6212], ["Se", "4d", 0.0751, 0.871, 0.25]], "relaxed_in": "r²SCAN", "starting_structure": "a calculated one from the Materials Project"}, "ground_state": {"method": "r²SCAN", "program": "our DFT code", "energy_above_hull_meV_per_atom": 2, "magnetic_order_without_4f_moments": "none"}, "notes_on_the_results": {"notes": ["Of the 13.9 that the ions add to the mean permittivity, 3.17 comes from the vibration at 125 cm⁻¹ (kinetic energy 62% Se and 30% Er), 2.12 from that at 49 cm⁻¹ (85% Er) and 1.20 from that at 68 cm⁻¹ (58% Er and 41% Se). The polar vibrations' mean frequency, weighted by what each adds and taken over inverse squares, is 93 cm⁻¹.", "The lowest optical vibration's kinetic energy is 85% Er, and the highest one's 55% O and 44% Si.", "The structure's symmetry forbids piezoelectricity."]}, "run_times": {"this_property": ["Our DFT code, r²SCAN DFPT Γ-point phonons, permittivity and Born charges with their ground state (32 atoms, 24 k-points, 192-point k-mesh for the field's response in a reduced basis): 26 min on 16 vCPUs (Intel Xeon)."]}}